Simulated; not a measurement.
{"formula": "LiBa3TcO6", "space_group": "C2/c", "property": "band gap", "method": {"name": "HSE06, without phonons or spin–orbit coupling", "program": "dft", "known_error": "In our one test on a magnet of a 4d or 5d metal HSE06's gap was about 2 eV wider than the measured one, and in 44 magnetic insulators of 3d metals it missed by 0.7 eV on average."}, "notes": ["Coordinates of k are in the reciprocal axes of the conventional cell.", "The remaining notes are on the crystal's structure and ground state.", "r²SCAN can choose the wrong magnetic order, or give one to a crystal that really has none."], "caution": "Some of these results are doubtful; see the notes after them.", "values": {"band_gap_eV": 1.46, "gap_type": "direct", "valence_top_at": "zone-boundary point k = (0, 1, 0)", "conduction_bottom_at": "zone-boundary point k = (0, 1, 0)", "least_direct_gap_eV": 1.46}, "structure": {"cell": {"a": 9.764, "b": 10.202, "c": 6.924, "beta": 95.08}, "sites": [["Li", "4e", 0, 0.7392, 0.25], ["Ba", "4e", 0, 0.1074, 0.25], ["Ba", "8f", 0.1742, 0.4289, 0.3917], ["Tc", "4c", 0.25, 0.25, 0], ["O", "8f", 0.067, 0.3399, 0.0325], ["O", "8f", 0.1428, 0.0951, 0.9136], ["O", "8f", 0.2347, 0.3136, 0.7334]], "relaxed_in": "r²SCAN", "starting_structure": "a guess, made by putting other elements into another crystal's structure, and relaxing or resizing it with learned potentials"}, "ground_state": {"method": "r²SCAN", "program": "dft", "energy_above_hull_meV_per_atom": 4, "band_gap_eV": 0.16, "magnetic_order": "ferromagnetic", "kind_of_order_is_decided_in_this_method": false}, "notes_on_the_results": {"notes": ["Both edges belong to the majority spin.", "HSE06 can hold up moments and open a false gap in a compound of a 4d or 5d metal that is really a metal, as many ruthenates and molybdates are.", "The remaining notes are on the crystal's structure and ground state.", "The crystal's relaxation began in space group R-3c with 22 atoms in the primitive cell, and didn't keep that symmetry."]}, "run_times": {"this_property": ["HSE06 single point with band energies (22 atoms, 3×3×3 k-mesh, bands at 5 k-points, spin-polarised): 32 s on 16 vCPUs (AMD EPYC)."]}}